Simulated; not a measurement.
{"formula": "Sr3Cr2NbO9", "space_group": "P-3m1", "property": "relaxed structure and formation energy", "method": {"name": "r²SCAN+U (U = 1 eV on Cr)", "program": "dft", "known_error": "On oxides and halides with a U in our tests, it missed measured formation enthalpies by 0.03 eV per atom and volumes by 1% on average. Its competing phases and elements may have used one too. Put on one zero, their energies agreed within 0.13 meV per atom in nine of ten, but about one magnetic run in fifty ended in another state."}, "notes": ["A learned potential took the relaxation's first steps, and DFT finished it. No distortion of lower symmetry was looked for, except any that an order of spins or orbitals brings, so the crystal may be unstable against one.", "The hull is built from a list of measured and predicted phases of these elements, in the same method. Most of those were relaxed by a learned potential and then loosely by DFT, which in a few left the potential's cell as it was.", "The energies of the metals with a U, and of O₂, F₂ and Cl₂, each have a shift that is fitted to measured formation enthalpies.", "A label such as Sr1 counts that element's sites, in the structure's order.", "The formation energy is relative to fcc Sr (ferromagnetic in r²SCAN, unlike the real metal; the moments lower that metal by about 8 meV per Sr atom), Cr's fitted energy, bcc Nb and O₂'s fitted energy.", "Our list of phases has no other structure of this formula, so none was compared.", "Its gap is called direct or indirect in the zone of the magnetic cell, which is twice as large as the crystal's primitive cell and folds its bands.", "r²SCAN+U can choose the wrong magnetic order, or give one to a crystal that really has none."], "caution": "Some of these results are doubtful; see the notes after them.", "values": {"formation_energy_eV_per_atom": -2.961, "energy_above_hull_meV_per_atom": 17, "band_gap_eV": 0.27, "gap_is_direct": false, "least_direct_gap_eV": 0.37, "density_g_per_cm3": 5.63, "volume_Å3_per_atom": 11.88, "magnetic_order": "antiferromagnetic", "kind_of_order_is_decided_in_this_method": true, "net_moment_μB_per_formula_unit": 0.0, "dimensions_of_bonding": 3, "is_polar": false, "nearest_neighbours_Å": {"Cr–O": 1.92, "Nb–O": 1.97, "Sr–O": 2.7}, "neighbours": {"Sr1": "12 O at 2.76 Å [SrO₁₂ cuboctahedron]", "Sr2": "12 O (3 at 2.70, 6 at 2.76 and 3 at 2.83 Å) [SrO₁₂ cuboctahedron]", "Cr": "6 O (3 at 1.92 and 3 at 1.97 Å) [CrO₆ octahedron]", "Nb": "6 O at 1.97 Å [NbO₆ octahedron]", "O1": "2 Cr at 1.92 Å (180° apart) and 4 Sr (2 at 2.70 and 2 at 2.76 Å)", "O2": "1 Cr at 1.97 Å, 1 Nb at 1.97 Å (Cr–O–Nb 179°) and 4 Sr (3 at 2.76 and 1 at 2.83 Å)"}, "shortest_distances_of_other_pairs_Å": {"Sr–Cr": 3.25, "Sr–Nb": 3.38, "Cr–Cr": 3.83, "Sr–Sr": 3.86, "Cr–Nb": 3.94}, "lowest_mixture_of_other_formulas": [{"formula": "Sr2CrNbO6", "space_group": "Fm-3m", "share_of_atoms": 0.667, "formation_energy_eV_per_atom": -3.135, "structure_is_from": "the Materials Project"}, {"formula": "Sr3Cr2O8", "space_group": "C2", "share_of_atoms": 0.217, "formation_energy_eV_per_atom": -2.668, "structure_is_from": "the Materials Project"}, {"formula": "SrCr2O4", "space_group": "Pmmn", "share_of_atoms": 0.117, "formation_energy_eV_per_atom": -2.66, "structure_is_from": "the Materials Project"}], "energy_above_that_mixture_meV_per_atom": 17}, "structure": {"cell": {"a": 5.513, "c": 6.769}, "sites": [["Sr", "1a", 0, 0, 0], ["Sr", "2d", "1/3", "2/3", 0.322], ["Cr", "2d", "1/3", "2/3", 0.8425], ["Nb", "1b", 0, 0, 0.5], ["O", "3e", 0.5, 0, 0], ["O", "6i", 0.1683, 0.8317, 0.669]], "relaxed_in": "r²SCAN+U (U = 1 eV on Cr)", "before_relaxation": {"source": "a calculated one from the Alexandria database", "space_group": "P-3m1", "cell": {"a": 5.604, "c": 6.88}, "sites": [["Sr", "1a", 0, 0, 0], ["Sr", "2d", "1/3", "2/3", 0.3195], ["Cr", "2d", "1/3", "2/3", 0.8404], ["Nb", "1b", 0, 0, 0.5], ["O", "3e", 0.5, 0, 0], ["O", "6i", 0.168, 0.832, 0.6688]]}}, "notes_on_the_results": {"notes": ["Through its 12 O, Sr1 shares faces with 6 Sr, 6 Cr and 2 Nb, and corners with 12 Sr. Through its 12 O, Sr2 shares faces with 6 Sr, 5 Cr and 3 Nb, and corners with 12 Sr. Through its 6 O, Cr shares faces with 8 Sr, and corners with 3 Cr (Cr–O–Cr 180°) and 3 Nb. Through its 6 O, Nb shares faces with 8 Sr, and corners with 6 Cr.", "The pattern of the opposed spins is in doubt, since the order that was lowest in rougher runs seems to lack a change of structure by which the ground state gained.", "In its magnetic order, a distortion strains the crystal by up to 1.0% and shifts atoms by up to 0.05 Å, which is averaged out in the structure that is given. Before that averaging, Cr has 6 O at 1.89 to 1.99 Å.", "Occupations of the d shells' natural orbitals, out of 1 for each spin, with U = 1 eV on Cr: Cr, majority 0.98 × 2, 0.69, 0.35, 0.33 and minority 0.28, 0.27, 0.16, 0.15, 0.14.", "The electrons with a U may settle in several states, and this is the lowest that a search found in this cell.", "In our tests on oxides of tetravalent or pentavalent Cr, so narrow a gap in r²SCAN with a U was typically a quarter of HSE06's. So it may be several times too narrow, though the only one that we could set against measurement was too wide."]}, "run_times": {"relaxation_and_ground_state": ["The learned potential PET-OMat, first guess at the structure, which DFT may not use (15 atoms): 11 s on 4 vCPUs (Intel Xeon).", "r²SCAN+U single point, 11 runs (15 atoms): from 11 s (48 k-points, spin-polarised) to 1.8 min (4×4×4 k-mesh, spin-polarised) on 4 vCPUs (AMD EPYC), summing to 5.7 min.", "r²SCAN+U single point, 35 runs (spin-polarised): from 10 s (15 atoms, 60 k-points) to 53 s (30 atoms, 72 k-points, light settings) on 16 vCPUs (AMD EPYC), summing to 13 min.", "r²SCAN+U search for the lowest filling of the orbitals, 4 runs (spin-polarised, light settings): from 29 s (30 atoms, 8 k-points) to 2.6 min (15 atoms, 18 k-points) on 4 vCPUs (AMD EPYC), summing to 5.2 min.", "r²SCAN+U relaxation, 11 runs (spin-polarised): from 29 s (15 atoms, 240 k-points, 4 steps) to 2.5 min (30 atoms, 288 k-points, 2 steps) on 16 vCPUs (AMD EPYC), summing to 13 min.", "r²SCAN+U single point with band energies, 2 runs (30 atoms, 144 k-points, spin-polarised): 60 s (bands at 30 k-points) and 2.0 min (bands at 197 k-points) on 16 vCPUs (AMD EPYC).", "Together these used 8.5 vCPU-hours."]}}